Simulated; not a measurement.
{"formula": "Y2SnTe", "space_group": "I4_1/amd", "property": "Bader charges", "method": {"name": "r²SCAN+rVV10, with Bader's analysis of the density", "program": "our DFT code", "known_error": "In our tests on over 100 crystals, our DFT code's and VASP's mean charges of an element differed by 0.01 e in the median, and by about 0.3 e at most, in perchlorates, where our DFT code's match a calculation with all the electrons."}, "notes": ["A Bader charge is not an oxidation state: in a salt it's usually smaller, and in an alloy it also counts how the atoms share the space.", "Our own script averages the atoms' charges, and gives any maximum of the density on a bond between two like atoms of a non-metal or metalloid to those atoms.", "Electrons between the atoms, as in an electride, count as an atom's unless the density has a maximum there.", "The values leave out spin–orbit coupling."], "structure": {"origin_choice": 2, "cell": {"a": 6.178, "c": 12.425}, "sites": [["Y", "8e", 0, 0.25, 0.1199], ["Sn", "4a", 0, 0.75, 0.125], ["Te", "4b", 0, 0.25, 0.375]], "relaxed_in": "r²SCAN+rVV10", "starting_structure": "a calculated one from the Alexandria database"}, "values": {"mean_charges_e": {"Y": 1.68, "Sn": -1.91, "Te": -1.46}, "mean_basin_volumes_Å3": {"Y": 17.3, "Sn": 43.0, "Te": 41.0}}, "ground_state": {"method": "r²SCAN+rVV10", "program": "our DFT code", "energy_above_hull_meV_per_atom": 0, "magnetic_order": "none"}, "run_times": {"this_property": ["Our DFT code, r²SCAN+rVV10 single point with Bader charges (8 atoms, 392 k-points): 24 s on 4 vCPUs (AMD EPYC)."]}}